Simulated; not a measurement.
{"formula": "La5Co2Ge", "space_group": "I4/mcm", "property": "magnetic ground state among collinear orders", "method": {"name": "r²SCAN", "program": "dft", "known_error": "On metals of V to Ni other than oxides and halides in our tests, it told rightly whether a magnet has a net moment or is an antiferromagnet in 82 of 96, made strong magnets' net moments 14% too large on average, and gave moments to 13 of 22 that have no magnetic order. Its competing phases and elements may have used any of our builds. Put on one zero, their energies agreed within 0.13 meV per atom in nine of ten, but about one magnetic run in fifty ended in another state."}, "notes": ["The moments are spins alone, and a site's is that within a sphere whose radius is about 0.4 of its atom's shortest bond.", "A label such as La2 counts that element's sites, in the structure's order.", "r²SCAN puts the magnetic metals Cr, Fe and Co too low in energy beside many of their compounds, so one that has been made can seem unstable, most of all where that element is among its competing phases.", "Plain r²SCAN's moments in the antiferromagnetic metals that we tested were about right where the measured ones are large, but 1 to 2 μB too high where those are about 2 μB or less. Plain r²SCAN also gives moments, small or large, to many metals that have no magnetic order."], "caution": "Some of these results are doubtful; see the notes after them.", "structure": {"cell": {"a": 7.966, "c": 13.36}, "sites": [["La", "4c", 0, 0, 0], ["La", "16l", 0.1625, 0.6625, 0.1387], ["Co", "8h", 0.3658, 0.8658, 0], ["Ge", "4a", 0, 0, 0.25]], "relaxed_in": "r²SCAN", "starting_structure": "a calculated one from the Alexandria database"}, "values": {"magnetic_order": "antiferromagnetic", "kind_of_order_is_decided_in_this_method": true, "net_moment_μB_per_formula_unit": 0.0, "site_moments_μB": {"La2": [0.05, -0.05], "Co": [1.1, -1.1]}, "list_of_orders": [{"order": "the ground state's order (spins opposed in none of the Co–Co pairs at 2.98 Å, all at 4.34 Å, none at 7.04 Å and all at 7.21 Å)", "energy_meV_per_magnetic_atom": -60}, {"order": "spins opposed in none of the Co–Co pairs at 2.98 Å, all at 4.34 Å, all at 7.04 Å and 2/3 at 7.21 Å", "energy_meV_per_magnetic_atom": -39}, {"order": "spins opposed in all of the Co–Co pairs at 2.98 Å, half at 4.34 Å, half at 7.04 Å and 2/3 at 7.21 Å (0.8 μB on Co)", "energy_meV_per_magnetic_atom": -12.1}, {"order": "spins opposed in all of the Co–Co pairs at 2.98 Å, half at 4.34 Å, half at 7.04 Å and 1/3 at 7.21 Å (0.7 μB on Co)", "energy_meV_per_magnetic_atom": -6.7}, {"order": "parallel spins on Co (0.4 μB on Co)", "energy_meV_per_magnetic_atom": 0}]}, "ground_state": {"method": "r²SCAN", "program": "dft", "energy_above_hull_meV_per_atom": 81}, "notes_on_the_results": {"notes": ["By their coarse meshes of k-points, the list's energies can be several meV off.", "Spins are parallel out to 3.02 Å, and opposed in all of the Co–Co pairs at 4.39 Å and in none at 6.21 Å. The spins form (100) layers 1.8 to 2.1 Å apart, two up and two down.", "This is the lowest state found from ten collinear starts. The list's distances and energies, per Co, are from rougher runs with fewer k-points, on the structure relaxed from parallel spins. With the two compared states relaxed and with the full k-points, this state lies 71 meV per Co below the state whose large Co spins are parallel. The list leaves out further states, from −2.6 up."]}}